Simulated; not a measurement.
{"material": "amorphous C₆₈H₃₂ at 2.707 g/cm³", "family": "covalent amorphous films", "design": {"base": "C", "second": "H", "second_percent": 32, "third": null, "third_percent": 0, "fourth": null, "fourth_percent": 0, "packing": 99}, "nominal_atomic_percent": {"C": 68.0, "H": 32.0}, "method": "One cell of this glass, which learned potentials quenched from the melt and DFT then relaxed. One cell's values scatter about the glass's. Springs hindered gas molecules from forming while it was hot, and where there is Si they also hinder any O from bonding to C or H. The density is an input. So fast a quench leaves far more dangling bonds than a real film has, and the composition may really crystallise or unmix. VASP then calculated the cells in r²SCAN+rVV10 at one k-point, without spin. A cell counts as relaxed if no force is over 0.15 eV/Å. A learned potential proposes how the ions follow a strain or a field, and directions in which it slides are pinned. That can leave one cell's modulus a fifth too high. The moduli are Voigt's averages, an upper bound. Neighbours are counted within 0.4 Å of the sum of their covalent radii but not across four-membered rings, and their means are over the atoms other than hydrogen. The mean bond length averages each kind of bond's median, and leaves out bonds to hydrogen. The formation energy is from the elements' crystals and molecules, whose runs had their own cutoff and k-meshes, with no correction. The electrons' responses are plain r²SCAN's. The spectrum is of independent electrons on a finer mesh, with the empty bands raised by HSE06's shift. The index is at 633 nm, from ε∞ in a finite field, with that spectrum's dispersion. A defect's absorption can pull a cell's index below √ε∞.", "check_against_measurements": {"summary": "Against measurements on deposited films, at their measured densities, this method's mean error, and its root-mean-square error in a change, were: Young's modulus 15% high and 31% (9 cases, and 4 with no value); index 31% high and 76% (10 cases, and 7 with no value); dielectric constant κ 4% low and 23% (13 cases, and 1 with no value). Over amorphous materials of all sorts, they were 1% high and 2% for 50 bond lengths, and 1% high and 13% for 53 coordination numbers. The index did no better than predicting no change. No formation energy or thermal conductivity was compared.", "properties": {"Young's modulus": {"bar": "missed, with an error in a change of 31%, against a bar of 22% and 143% for predicting no change", "least_change_taken_as_resolved": "37%"}, "dielectric constant κ": {"bar": "missed, with an error in a change of 23%, against a bar of 15% and 40% for predicting no change", "least_change_taken_as_resolved": "27%"}, "mean bond length": {"bar": "missed, with an error in a change of 2.7% among films, against a bar of 2% and 22% for predicting no change", "least_change_taken_as_resolved": "4%"}, "mean coordination number": {"bar": "missed, with an error in a change of 13% (15% among films), against a bar of 10% and 69% for predicting no change", "least_change_taken_as_resolved": "17%"}}, "failed": {"refractive index": "an error in a change of 76%, against a bar of 3.5% and 18% for predicting no change"}}, "atoms_in_the_cell": {"C": 89, "H": 42}, "density_g_per_cm3": 2.707, "youngs_modulus_gpa": 508.419, "mean_coordination": 3.708, "mean_bond_length_angstrom": 1.501, "formation_energy_ev_per_atom": 0.327, "pressure_gpa": 27.579, "bulk_modulus_gpa": 315.786, "shear_modulus_gpa": 206.395, "hse06_gap_between_levels_at_gamma_ev": 0.484, "failures": ["It gave no response to a field. Its gap in r²SCAN is under 0.25 eV, which is too narrow for a finite field."], "structure_from_the_learned_potential": {"cubic_cell_side_angstrom": 8.801, "positions_angstrom": {"C": [[6.428, 5.076, 5.417], [2.966, 1.295, 2.851], [3.758, 4.477, 6.13], [5.158, 3.855, 1.26], [2.132, 2.019, 3.842], [4.88, 7.5, 0.387], [6.041, 0.81, 2.897], [3.476, 4.056, 3.371], [6.08, 3.755, 5.928], [1.891, 6.151, 6.275], [6.582, 1.493, 5.934], [8.375, 2.037, 1.835], [1.898, 1.325, 0.233], [2.333, 5.031, 1.519], [2.776, 3.66, 0.878], [6.577, 3.618, 1.659], [7.697, 0.488, 5.836], [2.774, 0.997, 8.005], [7.452, 4.547, 0.856], [7.648, 6.669, 7.99], [0.081, 4.616, 5.291], [5.232, 1.021, 6.465], [2.471, 3.845, 5.593], [6.986, 2.823, 6.355], [1.924, 2.869, 6.64], [1.681, 1.122, 4.956], [2.632, 0.011, 2.622], [3.609, 6.999, 0.581], [8.045, 5.447, 7.355], [6.088, 1.227, 1.475], [2.58, 7.291, 8.361], [7.991, 6.908, 0.53], [7.454, 1.957, 8.508], [5.433, 6.969, 2.627], [0.579, 6.787, 1.053], [4.434, 5.157, 3.814], [8.172, 0.525, 4.411], [0.092, 4.358, 1.117], [6.993, 7.645, 7.399], [2.44, 6.988, 4.107], [0.332, 6.187, 3.473], [0.11, 0.825, 6.775], [7.234, 7.663, 1.295], [1.742, 2.629, 0.83], [7.853, 5.198, 5.904], [7.185, 8.694, 3.425], [4.711, 1.62, 0.937], [4.357, 2.19, 6.53], [2.408, 5.861, 7.645], [0.951, 1.89, 6.023], [5.825, 7.449, 1.349], [5.446, 6.2, 5.802], [7.248, 4.417, 8.158], [1.208, 7.733, 0.069], [6.054, 4.974, 3.886], [6.733, 3.822, 3.175], [5.831, 7.581, 5.264], [7.133, 7.896, 6.007], [3.602, 4.845, 7.598], [0.116, 0.66, 1.759], [4.124, 5.705, 5.29], [4.765, 3.41, 6.087], [0.822, 0.003, 4.448], [0.991, 5.378, 1.056], [2.99, 8.448, 7.454], [3.011, 6.838, 5.526], [4.714, 8.672, 5.586], [7.086, 2.248, 1.177], [3.547, 3.485, 8.395], [0.497, 7.317, 2.532], [3.418, 6.064, 1.583], [4.288, 6.132, 2.685], [6.316, 7.498, 3.857], [3.543, 8.05, 6.239], [3.971, 3.398, 2.119], [2.166, 4.678, 2.975], [4.846, 2.953, 0.132], [3.897, 1.991, 2.091], [3.15, 2.276, 7.353], [1.676, 5.707, 3.928], [8.496, 0.875, 8.216], [1.502, 5.007, 5.351], [8.088, 8.298, 2.307], [0.776, 0.419, 0.414], [2.985, 3.085, 4.391], [6.555, 6.205, 3.276], [1.616, 8.062, 3.374], [0.512, 3.012, 1.278], [7.712, 3.111, 7.613]], "H": [[0.947, 0.747, 2.418], [5.287, 0.632, 7.478], [4.296, 0.804, 0.373], [6.49, 8.389, 7.967], [0.744, 8.748, 6.748], [1.41, 3.911, 2.996], [6.204, 4.601, 7.942], [8.282, 2.289, 2.881], [8.781, 3.211, 7.524], [0.217, 2.522, 5.527], [1.634, 5.372, 8.234], [6.28, 1.664, 4.91], [4.494, 5.353, 7.945], [5.58, 2.886, 8.165], [8.691, 4.014, 4.431], [7.36, 6.101, 2.608], [7.868, 7.191, 5.623], [3.832, 2.503, 4.706], [5.015, 7.956, 8.24], [6.409, 0.417, 0.861], [5.115, 0.277, 3.018], [1.241, 2.392, 3.353], [6.52, 2.934, 3.733], [5.88, 1.681, 3.498], [7.894, 8.791, 8.268], [6.559, 1.493, 8.129], [1.046, 6.831, 6.357], [0.79, 8.054, 5.225], [0.271, 5.212, 7.566], [7.134, 5.54, 1.102], [4.426, 0.293, 4.622], [1.434, 3.464, 7.404], [7.784, 3.992, 3.325], [8.619, 5.352, 3.058], [8.213, 1.578, 4.16], [8.572, 6.562, 4.303], [2.57, 0.681, 5.399], [3.35, 7.002, 3.527], [3.148, 8.287, 1.844], [0.659, 7.568, 7.951], [5.387, 6.312, 6.876], [5.057, 4.893, 0.975]]}}, "structure_relaxed_by_dft": {"cubic_cell_side_angstrom": 8.801, "positions_angstrom": {"C": [[6.425, 5.07, 5.42], [2.934, 1.31, 2.807], [3.769, 4.466, 6.113], [5.153, 3.862, 1.242], [2.085, 2.03, 3.806], [4.872, 7.527, 0.381], [6.04, 0.814, 2.9], [3.455, 4.061, 3.35], [6.081, 3.73, 5.892], [1.888, 6.129, 6.29], [6.566, 1.472, 5.938], [8.376, 2.044, 1.819], [1.933, 1.325, 0.263], [2.321, 5.06, 1.527], [2.798, 3.686, 0.892], [6.572, 3.617, 1.641], [7.701, 0.481, 5.85], [2.782, 1.009, 8.023], [7.44, 4.553, 0.844], [7.638, 6.673, 7.993], [0.076, 4.591, 5.303], [5.209, 1.005, 6.486], [2.476, 3.831, 5.578], [6.996, 2.82, 6.316], [1.935, 2.871, 6.63], [1.676, 1.133, 4.938], [2.7, 8.789, 2.666], [3.595, 7.037, 0.575], [8.047, 5.459, 7.351], [6.099, 1.221, 1.467], [2.566, 7.298, 8.351], [7.987, 6.915, 0.538], [7.461, 1.965, 8.495], [5.453, 6.951, 2.618], [0.572, 6.801, 1.06], [4.429, 5.145, 3.804], [8.18, 0.513, 4.42], [0.088, 4.38, 1.141], [6.98, 7.645, 7.4], [2.441, 6.968, 4.135], [0.32, 6.194, 3.5], [0.118, 0.818, 6.784], [7.235, 7.678, 1.291], [1.749, 2.649, 0.831], [7.85, 5.2, 5.9], [7.181, 8.694, 3.434], [4.729, 1.612, 0.94], [4.346, 2.187, 6.525], [2.408, 5.854, 7.655], [0.953, 1.889, 6.021], [5.822, 7.462, 1.338], [5.442, 6.196, 5.793], [7.243, 4.425, 8.142], [1.209, 7.734, 0.075], [6.046, 4.955, 3.882], [6.743, 3.822, 3.153], [5.819, 7.583, 5.257], [7.118, 7.894, 6.006], [3.607, 4.841, 7.584], [0.121, 0.667, 1.778], [4.127, 5.69, 5.278], [4.759, 3.378, 6.045], [0.836, 8.792, 4.46], [0.976, 5.397, 1.072], [2.977, 8.444, 7.443], [3.012, 6.806, 5.542], [4.697, 8.676, 5.575], [7.086, 2.253, 1.167], [3.554, 3.486, 8.381], [0.494, 7.319, 2.546], [3.408, 6.088, 1.58], [4.286, 6.132, 2.66], [6.309, 7.499, 3.854], [3.542, 8.025, 6.251], [3.911, 3.43, 2.059], [2.152, 4.702, 2.978], [4.85, 2.944, 0.125], [3.901, 1.994, 2.094], [3.152, 2.294, 7.365], [1.654, 5.7, 3.956], [8.517, 0.879, 8.232], [1.498, 4.985, 5.359], [8.088, 8.302, 2.318], [0.805, 0.419, 0.44], [2.97, 3.076, 4.358], [6.549, 6.194, 3.279], [1.637, 8.053, 3.378], [0.522, 3.022, 1.275], [7.711, 3.121, 7.589]], "H": [[0.918, 0.771, 2.471], [5.202, 0.601, 7.494], [4.323, 0.767, 0.409], [6.542, 8.427, 7.972], [0.75, 8.739, 6.764], [1.39, 3.938, 2.989], [6.197, 4.617, 7.925], [8.289, 2.309, 2.867], [8.776, 3.226, 7.5], [0.209, 2.531, 5.542], [1.648, 5.365, 8.253], [6.263, 1.604, 4.914], [4.497, 5.354, 7.938], [5.596, 2.884, 8.17], [8.698, 3.991, 4.43], [7.365, 6.104, 2.625], [7.85, 7.181, 5.627], [3.806, 2.462, 4.644], [5.019, 7.985, 8.233], [6.435, 0.413, 0.86], [5.116, 0.277, 3.016], [1.176, 2.42, 3.363], [6.572, 2.922, 3.711], [5.856, 1.696, 3.481], [7.932, 0.001, 8.332], [6.582, 1.475, 8.115], [1.042, 6.81, 6.364], [0.81, 8.051, 5.244], [0.272, 5.222, 7.575], [7.088, 5.53, 1.102], [4.395, 0.309, 4.618], [1.438, 3.478, 7.387], [7.795, 4.015, 3.289], [8.608, 5.351, 3.1], [8.224, 1.564, 4.156], [8.567, 6.572, 4.335], [2.587, 0.726, 5.359], [3.334, 6.998, 3.561], [3.348, 8.233, 2.025], [0.648, 7.568, 7.962], [5.379, 6.312, 6.87], [5.074, 4.895, 0.928]]}}, "run_times": ["melt and quenches on learned NEPs in LAMMPS, and an anneal on PET-MAD-S 1.6, 6 runs (131 to 132 atoms): 5,008 to 8,977 s each on 4 vCPUs (AMD EPYC, Intel Xeon).", "r²SCAN+rVV10 relaxation in VASP, 5 runs (131 atoms): 333 to 1,880 s each on 16 vCPUs (AMD EPYC, Intel Xeon).", "r²SCAN response to a field in VASP, with no result, 2 runs: 179 to 493 s each on 16 vCPUs (AMD EPYC, Intel Xeon).", "r²SCAN+rVV10 elastic constants in VASP, 4 runs (131 atoms): 467 to 3,238 s each on 16 vCPUs (AMD EPYC, Intel Xeon).", "HSE06 levels in VASP, 4 runs (131 atoms): 51 to 406 s each on 16 vCPUs (AMD EPYC, Intel Xeon).", "r²SCAN optical spectrum in VASP, 4 runs (131 atoms): 209 to 1,158 s each on 16 vCPUs (AMD EPYC, Intel Xeon).", "r²SCAN response to a field in VASP, 2 runs (131 atoms): 570 to 718 s each on 16 vCPUs (AMD EPYC, Intel Xeon).", "r²SCAN+rVV10 force constants in VASP, with no result: 475 s on 16 vCPUs (AMD EPYC).", "r²SCAN+rVV10 elastic constants in VASP, with no result: 728 s on 16 vCPUs (AMD EPYC).", "r²SCAN+rVV10 force constants in VASP (131 atoms): 449 s on 16 vCPUs (Intel Xeon)."]}